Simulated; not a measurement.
{"formula": "Ca4PdAl3", "space_group": "Pmm2", "property": "optical response and colour of a metal", "method": {"name": "r²SCAN", "program": "dft", "known_error": "In our tests on 21 metals, its reflectance near 633 nm missed the measured one by 4 percentage points in the median, but by 19 to 28 in copper, TiN and AuAl₂, and in an earlier test by 38 in VN."}, "notes": ["The spectrum is that of independent particles, without local fields or spin–orbit coupling. The free electrons' damping isn't calculated, but taken as 0.1 eV. The transitions between bands are smeared by 0.1 eV, and their lifetimes, which would smooth peaks and dips, are left out.", "A reflectance is a flat surface's at normal incidence, and the colour is that of its mirror reflection in daylight. They and ε are means over polarisations. The film is free-standing and has that mean ε, and the sunlight is AM1.5G. The sphere is far smaller than the wavelength, and a value for a range is a mean over photon energy. The dip is the lowest clear local minimum from 390 to 750 nm, and its place is only rough.", "The lowest plasmon is taken as the first energy at which ε₁ rises through zero with an ε₂ under 2, or under 5 if that zero is sharp. The strongest peak of energy loss can lie far higher. Over 8 eV ε₁ often grazes zero, so the plasmon can be many eV wide, and another zero could have counted. Its energy hasn't been tested against measurement."], "structure": {"cell": {"a": 4.244, "b": 4.437, "c": 11.487}, "sites": [["Ca", "1a", 0, 0, 0], ["Ca", "1b", 0, 0.5, 0.3039], ["Ca", "1c", 0.5, 0, 0.5174], ["Ca", "1d", 0.5, 0.5, 0.7984], ["Pd", "1a", 0, 0, 0.7058], ["Al", "1b", 0, 0.5, 0.6012], ["Al", "1c", 0.5, 0, 0.2192], ["Al", "1d", 0.5, 0.5, 0.0876]], "relaxed_in": "r²SCAN", "starting_structure": "a calculated one from the Alexandria database"}, "values": {"unscreened_plasma_energy_of_free_electrons_eV": 3.53, "least_unscreened_plasma_energy_over_polarisations_eV": 1.88, "polarisation_of_plasmon_and_onset": "along a", "lowest_plasmon_eV": 11.25, "interband_onset_eV": null, "reflectance_percent": {"450 nm": 61, "550 nm": 60, "633 nm": 62, "650 nm": 63}, "permittivity_at_633_nm": {"ε1": -7.7, "ε2": 12}, "dip_in_reflectance": {"wavelength_nm": 520, "reflectance_percent": 57}, "interband_ε2": {"0.5 eV": 46, "0.75 eV": 51, "1 eV": 30, "1.25 eV": 20, "1.5 eV": 18, "2 eV": 12, "3 eV": 4.3, "5 eV": 4.4}, "plasmonic_quality_−ε1/ε2_at_633_nm": 0.63, "colour_CIELAB": {"L*": 82, "a*": 2, "b*": 1, "C*": 3}, "sunlight_absorbed_by_an_opaque_piece_percent": 36, "daylight_through_a_10_nm_film_percent": 38, "width_of_hyperbolic_range_eV": 0.0, "absorption_of_a_small_sphere_in_water_um2_per_um3": {"400 to 700 nm": 35, "700 to 1350 nm": 6.1}, "mean_interband_ε2_from_800_to_2500_nm": 32}, "ground_state": {"method": "r²SCAN", "program": "dft", "energy_above_hull_meV_per_atom": 72, "magnetic_order": "none"}, "notes_on_the_results": {"notes": ["The free electrons' plasma energy is 3.53 eV (4.7 along a, 3.5 along b and 1.9 along c). The plasmon is given for light polarised along a, where the crystal conducts best. That polarisation's ε₁ first rises through zero at 4.59 eV, but with an ε₂ of 3.4 that is too damped to count as a plasmon. With such a loss a zero counts only if its width is under a fifth of its energy, and this one's width is 1.73 eV. The lowest zero that is sharp, or has little loss, is the plasmon at 11.25 eV.", "Up to 8 eV, the mean ε₂ of the transitions between bands has a local peak of 5.2 at 4.2 eV. For light polarised along a, the ε₂ of the transitions between bands is already over 1 at 0.3 eV, the lowest energy that is looked at, so no onset is given. A clear window, in which it stays under 1 just above the plasmon, is looked for only where the plasmon lies under 5 eV.", "At 633 nm, by axis, ε is −3.9 + 10i along a, −11 + 8.6i along b and −7.8 + 18i along c. Depending on the polarisation, it reflects 52% along a, 73% along b and 62% along c, a contrast of 21 points.", "Between 0.5 and 5 eV, a small sphere of it in water absorbs with its most prominent peak at 3.44 eV, where its cross-section for each volume is 79 μm² per μm³ and ε is −2.5 + 3.7i for the polarisation that absorbs most. The sphere's plasmon needs ε₁ near −3.5 and a small ε₂.", "From 3.64 eV to 4.24 eV, ε₁ is negative for one polarisation and positive for another, and that is the widest of several such stretches. But to count as hyperbolic it has to be larger in size than ε₂ in both, and no such range is 0.05 eV wide. Within that stretch it comes nearest at 3.87 eV, where ε is −0.24 + 4.2i along a, −0.65 + 4.2i along b and 0.74 + 4.6i along c."]}, "run_times": {"this_property": ["r²SCAN single point with independent-particle optics (8 atoms, 288 k-points, 144-point k-mesh for the optics, 121 bands, k·p interpolation between the k-points): 2.3 min on 4 vCPUs (Intel Xeon)."]}}